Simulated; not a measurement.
{"material": "amorphous Co₈₁B₁₀Mo₉", "nominal_atomic_percent": {"B": 10.0, "Co": 81.0, "Mo": 9.0}, "how_its_cells_were_made": "The learned potential PET-OMat-S 1.0 cooled 4 melts of about 100 atoms (starting temperature 2900 to 3300 K) at 79 to 92 K/ps, with its pressure corrected to DFT's, to 45% of their starting temperature, and then to 300 K in a few ps. VASP, in r²SCAN at one k-point, with collinear spin from a ferromagnetic start, then relaxed each glass's atoms and volume at 0 K. So fast a quench leaves more disorder than a real glass has, and the composition may really crystallise or unmix.", "cell": "Number 4 of 4. One cell's values scatter about the glass's.", "atoms_in_the_cell": {"B": 10, "Co": 82, "Mo": 9}, "structure": {"method": "A learned potential's quench, relaxed in r²SCAN by VASP.", "cubic_cell_side_angstrom": 10.298, "positions_angstrom": {"B": [[9.37, 6.75, 6.45], [2.54, 7.59, 8.43], [8.97, 3.2, 2.09], [6.01, 1.05, 8.6], [3.59, 8.34, 5.32], [3.6, 0.48, 3.59], [2.04, 2.87, 8.22], [7.2, 4.79, 7.16], [10.12, 8.72, 0.56], [4.99, 0.62, 10.09]], "Co": [[8.66, 9.8, 1.49], [8.78, 2.01, 0.38], [4.39, 0.18, 8.04], [4.24, 6.51, 9.25], [9.76, 4.43, 0.4], [2.14, 9.35, 4.32], [3.71, 2.25, 6.88], [9.05, 8.28, 7.76], [5.94, 9.17, 5.59], [6.88, 9.41, 7.95], [9.8, 4.82, 3.25], [8.36, 3.65, 8.77], [5.32, 5.49, 7.08], [0.74, 2.96, 1.77], [4.97, 6.95, 5.23], [3.58, 4.35, 8.24], [5.75, 6.27, 0.65], [7.98, 5.97, 0.22], [8.74, 5.87, 8.22], [5.19, 6.05, 2.93], [7.54, 5.63, 2.71], [7.91, 3.07, 6.28], [5.5, 1.14, 4.08], [1.16, 5.45, 1.75], [0.51, 0.45, 0.73], [6.76, 5.15, 5.01], [0.73, 6.85, 7.6], [3.35, 5.9, 1.14], [10.21, 10.19, 7.12], [9.36, 0.01, 9.31], [6.88, 7.51, 4.13], [7.88, 3.37, 3.8], [4.01, 2.3, 9.27], [5.58, 3.74, 3.11], [0.15, 8.22, 5.58], [8.22, 9.34, 5.83], [2.79, 9.8, 1.99], [1.67, 1.35, 3.16], [7.97, 1.43, 8.17], [4.18, 7.93, 1.45], [1.08, 5.89, 5.32], [3.2, 4.1, 2.53], [1.84, 3.76, 6.3], [0.85, 8.79, 9.11], [0.65, 4.53, 8.4], [9.45, 1.27, 2.82], [6.24, 4.77, 9.18], [10.04, 2.68, 4.75], [6.99, 9.83, 3.48], [1.91, 0.83, 8.37], [4.61, 8.92, 3.61], [4.82, 4.1, 0.66], [10.29, 0.21, 4.76], [8.0, 1.19, 4.85], [2.47, 1.33, 0.37], [8.88, 6.51, 4.54], [7.29, 3.98, 1.13], [5.56, 8.66, 9.87], [6.68, 6.99, 8.69], [1.76, 1.26, 5.82], [0.5, 2.45, 9.64], [5.68, 3.05, 5.4], [1.98, 6.03, 9.59], [10.16, 6.76, 9.91], [9.34, 7.2, 1.8], [9.55, 4.69, 6.22], [0.56, 9.37, 2.56], [1.51, 3.93, 3.98], [3.45, 2.41, 4.42], [6.21, 0.99, 6.49], [5.91, 3.05, 7.72], [3.95, 0.18, 5.65], [7.06, 0.16, 10.2], [6.3, 2.43, 10.05], [2.37, 3.82, 0.09], [8.97, 8.79, 3.7], [7.26, 7.04, 6.47], [8.23, 8.29, 9.96], [1.61, 7.78, 1.13], [5.29, 10.05, 1.64], [2.9, 6.2, 6.87], [0.59, 7.21, 3.47]], "Mo": [[2.93, 6.81, 3.58], [10.21, 2.28, 7.22], [3.92, 4.77, 5.01], [2.18, 9.11, 6.89], [4.6, 8.1, 7.42], [6.85, 8.1, 1.76], [4.25, 1.92, 1.83], [7.01, 1.63, 2.12], [3.17, 9.26, 9.83]]}}, "density": {"method": "The volume that VASP's r²SCAN gave after the learned potential's quench.", "known_error": "Against 31 measured amorphous metals it was 3% high on average, and its root-mean-square error in a change was 9%.", "g_per_cm3": 8.82}}